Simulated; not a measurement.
{"formula": "V8Zn2C3N3", "space_group": "P-3m1", "property": "orbital make-up of the electronic states", "method": {"name": "r²SCAN, with Löwdin's projections of the states", "program": "our DFT code", "known_error": "In our tests on 61 crystals, our DFT code and VASP agreed within 0.05 eV on a centre and 1 point on a share nine times in ten, but another choice of orbitals often changes a share by 10 to 60% of itself, and typically moves a centre by 0.1 eV, or by 0.3 for an early metal's d and 0.7 for a metal's p."}, "notes": ["Our DFT code projects the states on free atoms' orbitals, made orthogonal by Löwdin's method, and our own script averages over energy, so counts and shares are approximate.", "A shell's centre is the mean energy of the middle 80% of its filled states, over all its element's atoms, and its marks are the means around their 10% and 90% points. Its count includes its share of the bonds, so a formally empty shell has one too.", "What a shell has below the lowest energy that is counted, as in the 2s bands of N, O and F, is left out, so its count can be short.", "In our tests against measurement (in arXiv:1505.05245 and arXiv:2007.11150), r²SCAN put the d states of Zn and Cd 1.6 to 3.2 eV too high.", "Energies are from the Fermi level, and states are counted down to −12 eV, or −17 for Zn 3d. A shell may have gaps between its marks, so its centre is a mean and needn't be a level. Weight in a distant band can pull a mark far out, and the centre too.", "Densities of states are of both spins, and are converged to about 5%, except beside narrow peaks and in dips. Those at the Fermi level are averaged over about 0.1 eV, so beside a steep edge they take in its tail.", "The rest of the states lies in shells that aren't named, such as most elements' outer s, or in no orbital, as between the atoms. Most metals' empty p shells aren't projected on, so their neighbours' counts and shares take in part of that weight.", "The remaining notes are on the crystal's structure and ground state.", "r²SCAN can give a metal moments that are too large, or that the real one lacks, and can choose the wrong order."], "caution": "The crystal's structure or ground state is in some doubt; see the notes after the results.", "structure": {"cell": {"a": 2.918, "c": 22.502}, "sites": [["V", "2c", 0, 0, 0.1552], ["V", "2c", 0, 0, 0.3469], ["V", "2d", "1/3", "2/3", 0.0546], ["V", "2d", "1/3", "2/3", 0.4454], ["Zn", "2d", "1/3", "2/3", 0.251], ["C", "1a", 0, 0, 0], ["C", "2d", "1/3", "2/3", 0.8911], ["N", "1b", 0, 0, 0.5], ["N", "2d", "1/3", "2/3", 0.608]], "relaxed_in": "r²SCAN", "starting_structure": "a calculated one from the Open Quantum Materials Database"}, "values": {"filled_shells": {"V 3d": {"electrons_per_atom": 3.7, "centre_eV": -2.94, "lower_mark_eV": -6.7, "upper_mark_eV": -0.5}, "Zn 3d": {"electrons_per_atom": 10.0, "centre_eV": -7.04, "lower_mark_eV": -7.4, "upper_mark_eV": -6.7}, "C 2p": {"electrons_per_atom": 3.3, "centre_eV": -4.49, "lower_mark_eV": -6.3, "upper_mark_eV": -2.5}, "N 2p": {"electrons_per_atom": 4.2, "centre_eV": -6.14, "lower_mark_eV": -7.8, "upper_mark_eV": -3.9}}, "states_at_the_fermi_level_per_eV_per_atom": 0.38, "mean_states_per_eV_per_atom_in_ranges_from_the_fermi_level": {"−1.5 to 0 eV": 0.52, "−0.3 to 0 eV": 0.4, "0 to 0.3 eV": 0.44, "0 to 1.5 eV": 0.82}, "shares_at_the_fermi_level_percent": {"V 3d": 90, "N 2p": 4, "C 2p": 2, "the rest": 4}, "states_at_the_fermi_level_per_eV_per_atom_of_its_element": {"V 3d": 0.69, "Zn 3d": 0.01, "C 2p": 0.031, "N 2p": 0.075}}, "ground_state": {"method": "r²SCAN", "program": "our DFT code", "energy_above_hull_meV_per_atom": 75, "magnetic_order": "antiferromagnetic"}, "notes_on_the_results": {"notes": ["Within 1.5 eV of the Fermi level the density of states, per eV and atom and averaged over about 0.1 eV, is highest (1.24) at +1.35 eV. Within 1.5 eV of the Fermi level it is lowest (0.38) at −0.15 eV.", "The remaining notes are on the crystal's structure and ground state.", "In its magnetic order, a distortion strains the crystal by up to 0.6% and shifts atoms by up to 0.04 Å, which is averaged out in the structure that is given."]}, "run_times": {"this_property": ["Our DFT code, r²SCAN single point with density of states (32 atoms, 1,008 k-points, 6,292-point k-mesh for the density of states, spin-polarised): 61 min on 16 vCPUs (AMD EPYC)."]}}